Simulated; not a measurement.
{"material": "amorphous Ti₀.₈Zr₀.₂O₂ on Ge", "family": "amorphous insulators on silicon, germanium and other cubic channels", "design": {"channel": "Ge", "host": "Ti", "guest": "Zr", "share": 0.2, "nitrogen": 0}, "what": "one cell of amorphous Ti₀.₈Zr₀.₂O₂", "formula": "Ti28Zr7O70", "method": "Quenched from the melt with the learned potential PET-MAD, which also gave the vibrations, and relaxed with its cell in r²SCAN (our DFT code). The gap with vibrations is from one snapshot, so its difference from the gap at rest is noisy. A gap is at Γ. It passes over one filled level for every 20 anions, and up to as many empty ones that are spread over fewer than ten atoms. The number of empty levels that are passed over is 0 in r²SCAN, 0 in HSE06, and in dielectric-dependent PBE0 0 at rest and 2 in the snapshot. So those four gaps may not all end on the same level. With no empty level passed over in each, and the same filled ones, the gaps would be 3.43, 4.62, 5.10 and 4.77 eV. Our DFT code is version 0.2.0, and VASP is version 6.6.1, in our patched build r10. PET-MAD gives forces in two ways, as the gradient of its energy and by a quicker direct prediction, which needn't agree with it. This cell was quenched with the gradient, and the glasses in the method's own check against measurements with the direct forces. The optical permittivity is from r²SCAN in VASP.", "check_against_measurements": {"summary": "This method failed its check, against internal photoemission from one group on 12 channels and photoemission from seven groups on silicon. Between channels, a change in the insulator's conduction edge over the channel's valence edge was 0.68 eV off (root mean square), where 0.5 was allowed and predicting no change gives 0.70. A change of insulator was 0.69 eV off for electrons, against 0.64, and 0.87 for holes, against 0.92. Without silica, both were about twice as far off as predicting no change. Against internal photoemission, the conduction edges of insulators other than silica lay 0.5 eV too low on silicon, on average, and 0.5 eV too high on germanium. Barriers for holes were 0.7 eV too high on average, and Al₂O₃'s and HfO₂'s on silicon 0.9 to 2.3 eV too high. Nine of the alloy channels weren't compared, SiGe among them. The channel's gap, which the barrier for electrons subtracts, is unchecked, as are the density, the permittivity and the bonds.", "properties": {}}, "caveats": ["By our own rule, a cell is partly crystallised if its cations' strongest Bragg peak is over half a perfect crystal's. Glassy ones have 0.15 to 0.4 of it, and some lie between.", "The hybrid's gaps of these glasses can miss those of real films by about 2 eV either way. Silica's is 9.9 eV against a measured 8.9 (Afanas'ev and Stesmans, 2000)."], "quench_ps": 14.7, "partly_crystallised": false, "density_g_cm3": 3.61, "optical_permittivity_zz": 4.543, "gap_ev": {"r2scan": 3.433, "hse06": 4.622, "dielectric_dependent_pbe0": 5.104, "dielectric_dependent_pbe0_with_vibrations": 4.892}, "cations": {"Ti": {"anions_around": 5.179, "median_bond_angstrom": 1.907}, "Zr": {"anions_around": 6.857, "median_bond_angstrom": 2.161}}, "largest_force_left_ev_angstrom": 0.025, "structure_from_learned_potential": {"lattice_angstrom": [[11.279, 0.0, 0.0], [0.0, 11.279, 0.0], [0.0, 0.0, 11.279]], "sites_fractional": [["Ti", 0.3422, 0.6375, 0.7603], ["O", 0.9894, 0.5924, 0.0842], ["Ti", 0.9691, 0.4193, 0.5659], ["Zr", 0.2419, 0.5656, 0.4425], ["Ti", 0.7708, 0.2723, 0.3692], ["O", 0.9875, 0.8301, 0.9669], ["O", 0.8424, 0.0193, 0.088], ["Ti", 0.4208, 0.7492, 0.3579], ["Zr", 0.0919, 0.825, 0.3533], ["O", 0.253, 0.5457, 0.6304], ["Ti", 0.9645, 0.8934, 0.814], ["O", 0.512, 0.2579, 0.7573], ["O", 0.6734, 0.949, 0.2255], ["O", 0.9303, 0.9596, 0.3329], ["O", 0.8066, 0.6285, 0.2887], ["O", 0.4511, 0.2067, 0.5533], ["O", 0.038, 0.4031, 0.7116], ["Ti", 0.6086, 0.265, 0.6149], ["O", 0.8688, 0.321, 0.4782], ["O", 0.8467, 0.7831, 0.4787], ["O", 0.4992, 0.3397, 0.216], ["Ti", 0.2615, 0.8925, 0.7773], ["O", 0.6757, 0.3993, 0.6599], ["Ti", 0.6215, 0.5908, 0.9433], ["Ti", 0.568, 0.2666, 0.9054], ["O", 0.1584, 0.3286, 0.1002], ["Zr", 0.8574, 0.9806, 0.5077], ["O", 0.4408, 0.207, 0.9881], ["O", 0.18, 0.5198, 0.2747], ["O", 0.3794, 0.0594, 0.8003], ["O", 0.4937, 0.125, 0.3413], ["O", 0.4394, 0.6945, 0.1656], ["O", 0.9881, 0.1029, 0.5427], ["O", 0.4164, 0.6151, 0.4355], ["Ti", 0.061, 0.7573, 0.0839], ["O", 0.5661, 0.4189, 0.9701], ["O", 0.9914, 0.7634, 0.2249], ["Ti", 0.64, 0.3763, 0.1302], ["Ti", 0.6283, 0.5579, 0.6438], ["O", 0.3095, 0.2259, 0.289], ["O", 0.3281, 0.4658, 0.0946], ["O", 0.951, 0.2315, 0.0202], ["Ti", 0.823, 0.0347, 0.2444], ["Ti", 0.8535, 0.5338, 0.1761], ["O", 0.0426, 0.8855, 0.5251], ["Ti", 0.4595, 0.2762, 0.3815], ["O", 0.9658, 0.7518, 0.7272], ["O", 0.4202, 0.9122, 0.2504], ["Ti", 0.13, 0.0329, 0.5301], ["O", 0.4768, 0.5705, 0.678], ["O", 0.1012, 0.9546, 0.7786], ["O", 0.213, 0.7381, 0.7744], ["O", 0.1065, 0.4182, 0.4768], ["Zr", 0.5676, 0.8313, 0.1298], ["Ti", 0.7413, 0.0483, 0.7562], ["O", 0.4087, 0.8015, 0.7285], ["O", 0.6673, 0.9448, 0.5214], ["O", 0.2613, 0.5138, 0.8514], ["O", 0.6832, 0.5956, 0.8045], ["O", 0.7443, 0.0992, 0.3869], ["Ti", 0.8255, 0.1427, 0.9893], ["O", 0.454, 0.8671, 0.4775], ["O", 0.5109, 0.9544, 0.0178], ["O", 0.9024, 0.5615, 0.5718], ["Ti", 0.2745, 0.9883, 0.2294], ["Ti", 0.9639, 0.7155, 0.574], ["O", 0.2851, 0.9057, 0.9375], ["O", 0.7482, 0.396, 0.2538], ["O", 0.2657, 0.2821, 0.7338], ["O", 0.1901, 0.9895, 0.3757], ["O", 0.3331, 0.3883, 0.4281], ["Ti", 0.1978, 0.4291, 0.733], ["O", 0.2917, 0.0908, 0.1002], ["Ti", 0.3843, 0.0313, 0.9629], ["Ti", 0.7151, 0.682, 0.4198], ["O", 0.8704, 0.0361, 0.8695], ["Ti", 0.0091, 0.2681, 0.1736], ["O", 0.2564, 0.741, 0.3506], ["Ti", 0.1948, 0.2878, 0.4063], ["O", 0.2603, 0.0044, 0.6322], ["O", 0.7036, 0.1761, 0.8663], ["O", 0.0888, 0.6724, 0.4719], ["Ti", 0.3404, 0.1588, 0.6679], ["O", 0.618, 0.3022, 0.44], ["O", 0.8655, 0.1995, 0.2401], ["Zr", 0.3379, 0.2816, 0.1242], ["O", 0.8509, 0.9432, 0.6823], ["O", 0.979, 0.4203, 0.2074], ["O", 0.5979, 0.7637, 0.3292], ["O", 0.198, 0.654, 0.0641], ["O", 0.0877, 0.2185, 0.3053], ["O", 0.6178, 0.953, 0.7667], ["O", 0.6541, 0.7304, 0.0202], ["Ti", 0.3552, 0.6154, 0.0511], ["O", 0.1741, 0.8808, 0.1736], ["O", 0.7314, 0.516, 0.0675], ["Ti", 0.1331, 0.4974, 0.1316], ["O", 0.2154, 0.1871, 0.5262], ["O", 0.6638, 0.5468, 0.4727], ["O", 0.4498, 0.635, 0.9178], ["Zr", 0.5536, 0.8499, 0.6357], ["O", 0.7214, 0.1513, 0.6289], ["O", 0.6856, 0.2412, 0.0679], ["Zr", 0.5735, 0.9769, 0.3748], ["O", 0.6596, 0.72, 0.5983]]}, "structure_after_r2scan": {"lattice_angstrom": [[11.032, 0.112, -0.199], [0.112, 11.307, 0.059], [-0.199, 0.059, 11.431]], "sites_fractional": [["Ti", 0.34, 0.6558, 0.7627], ["O", 0.9847, 0.5933, 0.0929], ["Ti", 0.9636, 0.4316, 0.561], ["Zr", 0.2438, 0.567, 0.4415], ["Ti", 0.7687, 0.2716, 0.3689], ["O", 0.981, 0.8219, 0.9652], ["O", 0.8317, 0.0109, 0.0921], ["Ti", 0.4238, 0.736, 0.3471], ["Zr", 0.0864, 0.8301, 0.3541], ["O", 0.2611, 0.5614, 0.6317], ["Ti", 0.9669, 0.884, 0.8129], ["O", 0.5036, 0.2472, 0.7524], ["O", 0.6735, 0.9434, 0.2368], ["O", 0.9377, 0.9706, 0.3361], ["O", 0.8197, 0.616, 0.3014], ["O", 0.4506, 0.2055, 0.5525], ["O", 0.033, 0.4253, 0.707], ["Ti", 0.6076, 0.2625, 0.6145], ["O", 0.8673, 0.3243, 0.4798], ["O", 0.8549, 0.7967, 0.4649], ["O", 0.503, 0.3315, 0.2102], ["Ti", 0.2668, 0.9117, 0.7892], ["O", 0.6631, 0.3996, 0.6643], ["Ti", 0.6248, 0.59, 0.942], ["Ti", 0.5653, 0.2647, 0.9018], ["O", 0.154, 0.3296, 0.0962], ["Zr", 0.8562, 0.986, 0.5095], ["O", 0.4389, 0.2111, 0.9845], ["O", 0.1814, 0.5067, 0.2783], ["O", 0.372, 0.0621, 0.8134], ["O", 0.4742, 0.1163, 0.3481], ["O", 0.441, 0.6902, 0.1559], ["O", 0.9871, 0.1076, 0.5423], ["O", 0.4217, 0.6014, 0.4224], ["Ti", 0.0547, 0.7579, 0.0899], ["O", 0.5642, 0.4177, 0.962], ["O", 0.981, 0.7703, 0.2255], ["Ti", 0.6376, 0.3718, 0.1247], ["Ti", 0.6412, 0.5662, 0.6432], ["O", 0.3053, 0.2509, 0.2861], ["O", 0.3263, 0.4681, 0.09], ["O", 0.9512, 0.2129, 0.0198], ["Ti", 0.8195, 0.0367, 0.2468], ["Ti", 0.8534, 0.5301, 0.1804], ["O", 0.05, 0.8915, 0.5276], ["Ti", 0.452, 0.2713, 0.3877], ["O", 0.9797, 0.7463, 0.7244], ["O", 0.4233, 0.902, 0.2471], ["Ti", 0.1336, 0.0411, 0.5245], ["O", 0.4959, 0.6317, 0.6669], ["O", 0.1017, 0.9569, 0.7888], ["O", 0.2213, 0.7455, 0.811], ["O", 0.1028, 0.4271, 0.4788], ["Zr", 0.5756, 0.8261, 0.1326], ["Ti", 0.7338, 0.034, 0.7539], ["O", 0.3901, 0.8198, 0.7148], ["O", 0.6601, 0.9395, 0.5266], ["O", 0.2621, 0.5158, 0.8488], ["O", 0.6947, 0.5884, 0.8105], ["O", 0.7404, 0.0979, 0.3884], ["Ti", 0.8206, 0.1279, 0.9866], ["O", 0.455, 0.8476, 0.4706], ["O", 0.5274, 0.9607, 0.0262], ["O", 0.8929, 0.5752, 0.5521], ["Ti", 0.275, 0.9826, 0.2307], ["Ti", 0.9668, 0.7252, 0.5701], ["O", 0.2955, 0.9092, 0.951], ["O", 0.743, 0.3931, 0.2544], ["O", 0.2607, 0.2899, 0.7265], ["O", 0.1983, 0.9859, 0.3757], ["O", 0.3332, 0.3879, 0.4412], ["Ti", 0.1988, 0.4426, 0.7275], ["O", 0.3004, 0.0933, 0.111], ["Ti", 0.3912, 0.0342, 0.9753], ["Ti", 0.7278, 0.6734, 0.4239], ["O", 0.8626, 0.0176, 0.8717], ["Ti", 0.0076, 0.2605, 0.1683], ["O", 0.2545, 0.7346, 0.3445], ["Ti", 0.1879, 0.2984, 0.4017], ["O", 0.2566, 0.0203, 0.6401], ["O", 0.6945, 0.1611, 0.8633], ["O", 0.0899, 0.6782, 0.4714], ["Ti", 0.3444, 0.1673, 0.6744], ["O", 0.6159, 0.2987, 0.4411], ["O", 0.8611, 0.1989, 0.2413], ["Zr", 0.3388, 0.284, 0.1213], ["O", 0.8537, 0.9388, 0.6798], ["O", 0.9759, 0.4126, 0.2036], ["O", 0.6058, 0.7509, 0.3273], ["O", 0.1926, 0.6529, 0.0701], ["O", 0.0896, 0.2112, 0.2996], ["O", 0.613, 0.9339, 0.7586], ["O", 0.6585, 0.7283, 0.0209], ["Ti", 0.3511, 0.616, 0.0416], ["O", 0.1676, 0.8821, 0.1732], ["O", 0.727, 0.5135, 0.0715], ["Ti", 0.1321, 0.4952, 0.1335], ["O", 0.2158, 0.1936, 0.5156], ["O", 0.6579, 0.546, 0.4777], ["O", 0.4505, 0.6382, 0.9115], ["Zr", 0.553, 0.825, 0.6302], ["O", 0.7219, 0.1451, 0.6305], ["O", 0.6876, 0.239, 0.0592], ["Zr", 0.5672, 0.9699, 0.3775], ["O", 0.6972, 0.7172, 0.6002]]}, "run_times": ["r²SCAN and HSE06 on the channel's crystal in our DFT code (8 atoms): 44 s on 16 vCPUs (Intel Xeon).", "melt and quench of the insulator on the channel with PET-MAD, 10 runs (224 atoms): 957 to 1,257 s each on 16 vCPUs (AMD EPYC).", "r²SCAN relaxation of the stack in our DFT code, 10 runs (224 atoms): 175 to 385 s each on 16 vCPUs (AMD EPYC, Intel Xeon).", "melt, quench and vibrations of the glass with PET-MAD, on its energy's gradient, 6 runs (105 atoms): 2,030 to 4,147 s each on 4 vCPUs (AMD EPYC, Intel Xeon).", "r²SCAN relaxation of the glass in our DFT code, 6 runs (105 atoms): 152 to 513 s each on 16 vCPUs (AMD EPYC, Intel Xeon).", "levels of the glass in our DFT code, once with HSE06 and twice with dielectric-dependent PBE0, 6 runs (105 atoms): 256 to 334 s each on 16 vCPUs (AMD EPYC)."]}